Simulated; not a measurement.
{"formula": "MoRu3", "space_group": "Pmmn", "property": "surface energy and work function", "of": {"face": "(1 0 0)", "termination": "MoRu3, with MoRu3 at 2.16 Å beneath it as cut"}, "method": {"name": "r²SCAN on a slab", "program": "dft", "known_error": "In our r²SCAN tests, work functions were 0.2 eV too low on average and up to 0.7 (37 faces of 16 crystals), and five elements' mean surface energies within 21% of measurement; compounds' are untested."}, "notes": ["The surface stress is rough: in our test on one face of a metal, it went from 0.8 to 1.9 N/m with the mesh and the thickness.", "The cut breaks 23.2 Mo–Ru (2.67 to 2.68 Å) and 23.2 Ru–Ru (2.67 to 2.68 Å) bonds per nm², for the two new faces together.", "The slab is bare and stoichiometric. A learned potential (PET-OMat) chose its cut and starting positions, from which r²SCAN relaxed it. A reconstruction may have been missed, and no other thickness was tried."], "caution": "The crystal's structure or ground state is in some doubt; see the notes after the results.", "structure": {"origin_choice": 2, "cell": {"a": 4.322, "b": 5.464, "c": 4.737}, "sites": [["Mo", "2a", 0.25, 0.25, 0.1625], ["Ru", "2b", 0.25, 0.75, 0.1688], ["Ru", "4e", 0.25, 0.5008, 0.666]], "relaxed_in": "r²SCAN", "starting_structure": "a calculated one from the Alexandria database", "slab": {"atoms": 24, "thickness_A": 13.0, "surface_cell": {"a": 4.74, "b": 5.46, "gamma": 90.0}}}, "values": {"surface_energy_J_per_m2": 2.52, "work_function_eV": 4.61, "tensile_surface_stress_averaged_over_directions_N_per_m": 2.8, "outer_atoms_move_out_from_slab_middle_A": {"Mo": -0.12, "Ru": -0.07}}, "ground_state": {"method": "r²SCAN", "program": "dft", "energy_above_hull_meV_per_atom": 15, "magnetic_order": "none"}, "notes_on_the_results": {"notes": ["The remaining notes are on the crystal's structure and ground state.", "The crystal lies 15 meV per atom above another structure of this formula, one from the Materials Project in space group P6_3/mmc."]}, "run_times": {"this_property": ["The learned potential PET-OMat, first guess at the structure, which DFT may not use (8 atoms): 9 s on 4 vCPUs (AMD EPYC).", "The learned potential PET-OMat, screening and relaxations of candidate slabs, 3 runs (at most 112 atoms): from 25 s (1 face) to 1.7 min (12 faces) on 16 vCPUs, summing to 3.0 min.", "r²SCAN relaxation in a fixed cell, 4 runs (cell with vacuum): from 18 s (24 atoms, 63 k-points, 4 steps) to 54 s (48 atoms, 36 k-points, 7 steps) on 16 vCPUs (AMD EPYC), summing to 2.2 min.", "r²SCAN single point, 8 runs: from 9 s (8 atoms, 1,820 k-points) to 63 s (48 atoms, 78 k-points, cell with vacuum) on 16 vCPUs (AMD EPYC), summing to 3.6 min.", "Together these used 2.4 vCPU-hours.", "These runs were for 4 cuts of its faces together."]}}